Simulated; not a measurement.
{"formula": "La3PdAg", "space_group": "C2/m", "property": "Bader charges", "method": {"name": "r²SCAN, with Bader's analysis of the density", "program": "our DFT code", "known_error": "In our tests on over 100 crystals, our DFT code's and VASP's mean charges of an element differed by 0.01 e in the median, and by about 0.3 e at most, in perchlorates, where our DFT code's match a calculation with all the electrons."}, "notes": ["Sites are numbered by element in the order of the structure's list, and are given only where an element's atoms differ by 0.05 e or more.", "A Bader charge is not an oxidation state: in a salt it's usually smaller, and in an alloy it also counts how the atoms share the space.", "Our own script averages the atoms' charges, and gives any maximum of the density on a bond between two like atoms of a non-metal or metalloid to those atoms.", "Electrons between the atoms, as in an electride, count as an atom's unless the density has a maximum there."], "caution": "The crystal's structure or ground state is in some doubt; see the notes after the results.", "values": {"mean_charges_e": {"La": 0.99, "Pd": -1.63, "Ag": -1.34}, "charges_of_unlike_sites_e": {"La1": 0.76, "La2": 1.11, "La3": 1.1}, "mean_basin_volumes_Å3": {"La": 29.5, "Pd": 30.2, "Ag": 32.4}}, "structure": {"cell": {"a": 11.184, "b": 7.004, "c": 8.332, "beta": 112.05}, "sites": [["La", "4i", 0.0077, 0, 0.235], ["La", "4i", 0.3027, 0, 0.6653], ["La", "4i", 0.3072, 0, 0.1398], ["Pd", "4g", 0, 0.2996, 0], ["Ag", "4h", 0, 0.2997, 0.5]], "relaxed_in": "r²SCAN", "starting_structure": "a calculated one from the Alexandria database"}, "ground_state": {"method": "r²SCAN", "program": "our DFT code", "energy_above_hull_meV_per_atom": 55, "magnetic_order": "antiferromagnetic"}, "notes_on_the_results": {"notes": ["The remaining notes are on the crystal's structure and ground state.", "Only some starts reach its moments, and DFT often gives such a metal moments that the real one lacks, so this one's may not be real.", "In its magnetic order, a distortion strains the crystal by up to 0.6% and shifts atoms by up to 0.03 Å, which is averaged out in the structure that is given."]}, "run_times": {"this_property": ["Our DFT code, r²SCAN single point with Bader charges, 2 runs (20 atoms, 160 k-points, spin-polarised): 6.3 to 17 min each on 16 vCPUs (Intel Xeon)."]}}